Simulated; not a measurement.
{"formula": "K3VO2(SO4)2", "space_group": "P2_1", "property": "Seebeck coefficient against doping and temperature", "of": {"carriers": "holes"}, "method": {"name": "Boltzmann equation at a constant relaxation time, on r²SCAN's bands with spin–orbit coupling", "program": "The DFT code and BoltzTraP2 26.3.1", "known_error": "In our only tests with gaps over 1 eV in r²SCAN, on three oxides and TiCoSb, whose gaps reach 2.2 eV, it fell short of all 14 measured coefficients, typically by a third. Our checks add no k-points between the lines that a note describes, so a value can occasionally be off by several times what they show, above all where many bands cross near an edge, as in a supercell."}, "notes": ["Each mass is that of one parabolic band with as many holes and the same conductivity or Seebeck coefficient.", "The values without an axis are for grains of all orientations side by side. In so low a symmetry the axes are the conductivity's principal ones, which are found anew at each doping and temperature.", "While one sign of carrier conducts, the coefficient depends on how the relaxation time changes with energy, and not on its length. The second set of values has scattering in proportion to the density of states, which in doped crystals missed measurements by more, nearly always falling short, and sometimes had the wrong sign.", "Doping only moves the Fermi level in the static crystal's bands, which is crude at 10²¹ per cm³. Phonon drag and polarons are left out, and whether the crystal can be so doped or so heated isn't calculated.", "The remaining notes are on the crystal's structure and ground state.", "In a chromate or an alkali metal's vanadate, the gap in r²SCAN can be too wide, as four were by 15 to 23% in our tests."], "caution": "Some of these results are doubtful; see the notes after them.", "structure": {"cell": {"a": 7.369, "b": 7.23, "c": 10.007, "beta": 104.27}, "sites": [["K", "2a", 0.0128, 0, 0.2333], ["K", "2a", 0.2856, 0.5651, 0.4508], ["K", "2a", 0.4157, 0.2628, 0.0901], ["V", "2a", 0.2497, -0.0112, 0.6462], ["S", "2a", 0.0525, 0.9662, 0.8452], ["S", "2a", 0.4642, 0.2995, 0.7537], ["O", "2a", 0.0572, 0.1334, 0.7586], ["O", "2a", 0.0788, 0.9517, 0.5121], ["O", "2a", 0.1198, 0.0033, 0.9912], ["O", "2a", 0.1294, 0.3751, 0.1923], ["O", "2a", 0.1938, 0.8403, 0.7964], ["O", "2a", 0.3268, 0.2379, 0.6162], ["O", "2a", 0.3611, 0.8499, 0.2794], ["O", "2a", 0.3783, 0.4535, 0.81], ["O", "2a", 0.4224, 0.8598, 0.6267], ["O", "2a", 0.4768, 0.1321, 0.8406]], "relaxed_in": "r²SCAN", "starting_structure": "a calculated one from the Materials Project"}, "values": {"net_doping_per_cm3": [1e+18, 1e+19, 1e+20, 1e+21], "seebeck_coefficient_microvolt_per_K": {"300 K": [775, 576, 377, 171], "600 K": [834, 635, 437, 240], "900 K": [881, 683, 485, 288]}, "seebeck_coefficient_with_scattering_by_density_of_states_microvolt_per_K": {"300 K": [777, 578, 380, 180], "600 K": [886, 687, 489, 297], "900 K": [925, 726, 528, 330]}, "seebeck_coefficient_by_axis_microvolt_per_K": {"best conducting": {"300 K": [772, 574, 374, 168], "600 K": [825, 627, 429, 231], "900 K": [869, 671, 473, 276]}, "second": {"300 K": [773, 575, 376, 170], "600 K": [831, 633, 435, 238], "900 K": [880, 682, 484, 288]}, "third": {"300 K": [793, 594, 396, 192], "600 K": [869, 671, 473, 278], "900 K": [918, 719, 521, 324]}}, "conductivity_over_relaxation_time_1e18_per_ohm_m_s": {"300 K": [0.00014, 0.0014, 0.014, 0.12], "600 K": [8.1e-05, 0.00081, 0.0081, 0.075], "900 K": [6.9e-05, 0.00069, 0.0069, 0.066]}, "conductivity_over_relaxation_time_by_axis_1e18_per_ohm_m_s": {"best conducting": {"300 K": [0.00022, 0.0022, 0.021, 0.19], "600 K": [0.00012, 0.0012, 0.012, 0.11], "900 K": [9.9e-05, 0.00099, 0.0099, 0.095]}, "second": {"300 K": [0.00015, 0.0015, 0.015, 0.13], "600 K": [8.7e-05, 0.00087, 0.0086, 0.08], "900 K": [7.3e-05, 0.00073, 0.0073, 0.07]}, "third": {"300 K": [4.6e-05, 0.00046, 0.0046, 0.041], "600 K": [3.4e-05, 0.00034, 0.0034, 0.033], "900 K": [3.4e-05, 0.00034, 0.0034, 0.034]}}, "fermi_level_below_the_valence_band_top_eV": {"300 K": [-0.21, -0.15, -0.09, -0.03], "600 K": [-0.45, -0.33, -0.21, -0.08], "900 K": [-0.69, -0.51, -0.33, -0.15]}, "conductivity_mass_in_electron_masses": {"300 K": [210, 210, 210, 240], "600 K": [350, 350, 350, 380], "900 K": [410, 410, 410, 420]}, "seebeck_mass_in_electron_masses": {"300 K": [8.8, 8.8, 8.7, 7.4], "600 K": [7.0, 7.0, 6.9, 6.8], "900 K": [6.7, 6.7, 6.7, 6.7]}, "highest_power_factor_over_relaxation_time_1e10_W_per_m_K2_s": {"300 K": 0.36, "600 K": 0.43, "900 K": 0.55}, "doping_at_that_power_factor_per_cm3": {"300 K": 7e+20, "600 K": 1e+21, "900 K": 1e+21}, "seebeck_coefficient_at_that_power_factor_microvolt_per_K": {"300 K": 204, "600 K": 240, "900 K": 288}, "gap_of_these_bands_eV": 3.88}, "ground_state": {"method": "r²SCAN", "program": "dft", "energy_above_hull_meV_per_atom": 7, "magnetic_order": "none"}, "notes_on_the_results": {"notes": ["The holes are so heavy that they may hop rather than move in bands, which the calculation assumes.", "The bands have a gap of 3.88 eV, against a gap of 3.89 eV without spin–orbit coupling.", "Within 0.3 eV of their top, the valence bands have maxima at the zone-boundary point k = (0.5, 0, −0.5) (one valley), at the zone-boundary point k = (0.5, 0, 0) (one valley, 0.01 eV lower), at Γ (one valley, 0.13 eV lower), at the zone-boundary point k = (0, 0.5, 0) (one valley, 0.17 eV lower) and further off at other points. Here k is in the reciprocal axes of the conventional cell. Valleys with a barrier of under 15 meV between them count as one. Where two bands cross, the interpolation can make the crossing look like a valley.", "The sums count the calculated bands' states within 1.2 eV of the band edges, with BoltzTraP2's limit on the Fermi function's argument (fd._FD_XMAX) set to 60. For the second set, our script finds the mean squared velocity at each energy in bins of 0.005 meV, on up to eight randomly shifted k-meshes.", "BoltzTraP2 interpolated the bands from 100 k-points that symmetry leaves distinct, and misses further points near the edges by about 1 meV. The crystal's lattice planes lie up to 9.7 Å apart, so each k-point near a band edge was put on a line of 12 across the zone, at right angles to those planes. As a check, the sums were repeated with lines of half as many, and with a Fourier series that is smoother from one line to the next, each time with other random shifts. That changes the given tables of Seebeck coefficients and conductivities by 3% or less, with a coefficient's size taken as at least 86 μV/K and at most 500.", "The highest power factor is sought among the dopings of 10¹⁷ to 10²¹ per cm³ that give the coefficient the carriers' own sign, and leave the Fermi level within 0.5 eV of the gap. At 600 and 900 K it is still rising at one of those limits."]}, "run_times": {"this_property": ["r²SCAN+SOC single point with band energies, 2 runs (32 atoms, 24 k-points): 87 s (bands at 36 k-points) and 1.9 min (bands at 26 k-points) on 16 vCPUs (Intel Xeon).", "r²SCAN+SOC single point with band energies (32 atoms, 24 k-points, bands at 80 k-points): 4.5 min on 16 vCPUs (Intel Xeon).", "BoltzTraP2, band interpolation and Boltzmann transport, 3 runs (32 atoms, 40 bands): from 32 s to 33 s (both of those: 100 irreducible k-points) on 4 vCPUs (AMD EPYC), summing to 97 s.", "BoltzTraP2, band interpolation and search for valleys (32 atoms, 40 bands, 26 irreducible k-points): 2 s on 4 vCPUs (AMD EPYC).", "Together these used 2.2 vCPU-hours."]}}